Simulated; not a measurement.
{"formula": "MoFeAl", "space_group": "I4mm", "property": "magnetic ground state among collinear orders", "method": {"name": "r²SCAN", "program": "dft", "known_error": "On metals of V to Ni other than oxides and halides in our tests, it told rightly whether a magnet has a net moment or is an antiferromagnet in 82 of 96, made strong magnets' net moments 14% too large on average, and gave moments to 13 of 22 that have no magnetic order. Its competing phases and elements may have used any of our builds. Put on one zero, their energies agreed within 0.13 meV per atom in nine of ten, but about one magnetic run in fifty ended in another state."}, "notes": ["The moments are spins alone, and a site's is that within a sphere whose radius is about 0.4 of its atom's shortest bond.", "r²SCAN puts the magnetic metals Cr, Fe and Co too low in energy beside many of their compounds, so one that has been made can seem unstable, most of all where that element is among its competing phases.", "Plain r²SCAN's moments in the antiferromagnetic metals that we tested were about right where the measured ones are large, but 1 to 2 μB too high where those are about 2 μB or less. Plain r²SCAN also gives moments, small or large, to many metals that have no magnetic order."], "caution": "Some of these results are doubtful; see the notes after them.", "values": {"magnetic_order": "antiferromagnetic", "kind_of_order_is_decided_in_this_method": true, "net_moment_μB_per_formula_unit": 0.0, "site_moments_μB": {"Mo": [0.07, -0.07], "Fe": [1.85, -1.85]}, "list_of_orders": [{"order": "the ground state's order (spins opposed in all of the Fe–Fe pairs at 2.93 Å and half at 5.18 Å)", "energy_meV_per_magnetic_atom": -88}, {"order": "spins opposed in half of the Fe–Fe pairs at 2.93 Å and half at 5.18 Å", "energy_meV_per_magnetic_atom": -67}, {"order": "spins opposed in 3/4 of the Fe–Fe pairs at 2.93 Å and half at 5.18 Å", "energy_meV_per_magnetic_atom": -54}, {"order": "spins opposed in half of the Fe–Fe pairs at 2.93 Å and 3/4 at 5.18 Å", "energy_meV_per_magnetic_atom": -31}, {"order": "parallel spins", "energy_meV_per_magnetic_atom": 0}]}, "structure": {"cell": {"a": 2.879, "c": 9.747}, "sites": [["Mo", "2a", 0, 0, 0], ["Fe", "2a", 0, 0, 0.3416], ["Al", "2a", 0, 0, 0.6898]], "relaxed_in": "r²SCAN", "starting_structure": "a calculated one from the Alexandria database"}, "ground_state": {"method": "r²SCAN", "program": "dft", "energy_above_hull_meV_per_atom": 128}, "notes_on_the_results": {"notes": ["By their coarse meshes of k-points, the list's energies can be several meV off.", "Spins are opposed in all of the Fe–Fe pairs at 2.88 Å and in none at 4.07 Å. The spins form alternating (110) layers, 2.0 Å apart.", "This is the lowest state found from 12 collinear starts. The list's distances and energies, per Fe, are from rougher runs with fewer k-points, on the structure relaxed from parallel spins. With the two compared states relaxed and with the full k-points, this state lies 129 meV per Fe below parallel spins. The list leaves out further states, from −4.5 up."]}}